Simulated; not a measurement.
{"formula": "TiV3N4", "space_group": "Pm-3m", "property": "electron–phonon coupling and superconductivity", "method": {"name": "An attempt at harmonic phonons and their coupling to the electrons by linear response in r²SCAN, without spin–orbit coupling", "program": "dft", "known_error": "In our tests, several metals that have been made had an imaginary phonon in PBEsol, and of the 48 that didn't, three had one in r²SCAN."}, "notes": ["The run wasn't on the structure given, but on the one to which it relaxes again in r²SCAN without moments.", "The remaining notes are on the crystal's structure and ground state.", "r²SCAN can give a metal moments that are too large, or that the real one lacks, and can choose the wrong order."], "caution": "The crystal's structure or ground state is in some doubt; see the notes after the results.", "structure": {"cell": {"a": 4.18}, "sites": [["Ti", "1a", 0, 0, 0], ["V", "3c", 0, 0.5, 0.5], ["N", "1b", 0.5, 0.5, 0.5], ["N", "3d", 0.5, 0, 0]], "relaxed_in": "r²SCAN", "starting_structure": "an ordered model of a disordered alloy, made by putting other elements into a structure from the Materials Project or the Crystallography Open Database and relaxing it with the learned potential PET-OMat"}, "values": {"electron_phonon_coupling_lambda": null, "superconducting_temperature_K": null}, "ground_state": {"method": "r²SCAN", "program": "dft", "energy_above_hull_meV_per_atom": 70, "magnetic_order": "antiferromagnetic"}, "notes_on_the_results": {"notes": ["No value is given. The ground state has moments, which a run in PBEsol didn't keep, and this calculation is of the crystal without them.", "In r²SCAN it has an imaginary harmonic phonon, of 25.6i meV at Γ. The crystal may distort, or be held by its atoms' own motion, or the functional may be wrong. Over the three modes of that frequency, V has 75% of the atoms' mean square displacement and N 25%. Of the mean square motion between V and its nearest neighbours (N), 5% is along the bonds and the rest across them. The run stops at the first phonon past about 2.5i meV, so any that it hadn't reached may be more strongly imaginary.", "The remaining notes are on the crystal's structure and ground state.", "In its magnetic order, a distortion strains the crystal by up to 0.5%, which is averaged out in the structure that is given."]}, "run_times": {"this_property": ["r²SCAN single point, 2 runs (8 atoms): 5 s (128 k-points) and 5 s (1,372 k-points) on 4 vCPUs (AMD EPYC).", "r²SCAN relaxation (8 atoms, 500 k-points, 5 steps): 7 s on 4 vCPUs (AMD EPYC).", "r²SCAN DFPT electron–phonon coupling with its ground state, Boltzmann resistivity and Eliashberg equations, stopped early after an imaginary phonon (8 atoms, 9×9×9 k-mesh, 3×3×3 q-mesh): 2.6 min on 16 vCPUs (AMD EPYC).", "Together these used 42 vCPU-minutes."]}}